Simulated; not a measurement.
{"formula": "GaAl3", "space_group": "I4/mmm", "property": "plasma frequency and Fermi velocity", "method": {"name": "r²SCAN", "program": "The DFT code and BoltzTraP2 26.3.1", "known_error": "In our tests on 28 metals, its plasma frequencies missed the measured ones by 13% in the median and were mostly too high, most of all in the magnets Fe and FeSn, at 1.7 and 2.6 times the measured."}, "notes": ["BoltzTraP2 interpolated the bands from 657 irreducible k-points. The sums over the Fermi surface are at 300 K, without spin–orbit coupling. The plasma frequency is Drude's, unscreened. All electrons are taken to have one mean free path λ, which isn't calculated. Correlations that make electrons heavier are left out."], "structure": {"cell": {"a": 3.999, "c": 8.079}, "sites": [["Ga", "2a", 0, 0, 0], ["Al", "2b", 0, 0, 0.5], ["Al", "4d", 0, 0.5, 0.25]], "relaxed_in": "r²SCAN", "starting_structure": "a calculated one from the Alexandria database"}, "values": {"plasma_frequency_eV": 12.18, "rms_fermi_velocity_1e5_m_per_s": 16.0, "resistivity_times_mean_free_path_1e-16_ohm_m2": 5.49, "lowest_plasma_frequency_eV": 11.83, "highest_plasma_frequency_eV": 12.34, "resistivity_times_mean_free_path_along_best_axis_1e-16_ohm_m2": 5.38, "resistivity_times_mean_free_path_along_worst_axis_1e-16_ohm_m2": 5.71}, "ground_state": {"method": "r²SCAN", "program": "dft", "energy_above_hull_meV_per_atom": 54, "magnetic_order": "none"}, "notes_on_the_results": {"notes": ["The plasma frequency is 12.34 eV in the ab plane and 11.83 along c, with a root mean square of 12.18. On their own k-mesh, these sums have 0.36 states per eV and atom at the Fermi level.", "The resistivity times λ is 5.38 × 10⁻¹⁶ Ω m² in the ab plane and 5.71 along c, with a harmonic mean of 5.49."]}, "run_times": {"this_property": ["r²SCAN single point with band energies, 5 runs (4 atoms, 800 k-points): from 7 s (bands at 105 k-points) to 13 s (bands at 657 k-points) on 4 vCPUs (Intel Xeon), summing to 53 s.", "BoltzTraP2, band interpolation and Boltzmann transport, 3 runs (4 atoms, 5 bands): from 10 s (657 irreducible k-points) to 11 s (278 irreducible k-points) on 4 vCPUs (Intel Xeon), summing to 32 s.", "Together these used 5.7 vCPU-minutes."]}}